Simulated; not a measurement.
{"layers_of": "HCOO", "formula": "CHO2", "series": "Only the coverage changes.", "face": "Ru(10-11)", "about": "Part of a network of reactions for the thermal atomic layer deposition of Ru on itself. The slab was cut from the crystal at rev-vdW-DF2's lattice (a = 2.711, c = 4.276 Å), and is 6.5 Å thick, with its lowest 50% of atoms held. In rev-vdW-DF2 its surface energy is 10% above that of the lowest face that was tried, (0001). In rev-vdW-DF2's tests of this slab with Cl, CO and an adatom, a finer k-mesh than the energies' moved an energy of adsorption by up to 0.02 eV (1.0%), a wider cell (where the site was the same) by 0.008 eV (0.4%), and more held layers by 0.09 eV (4.8%), where the percentages are of those energies' mean size.", "method": "Plane-wave PAW DFT in our DFT code. rev-vdW-DF2 made the structures and vibrations, from starts that learned potentials proposed, and r²SCAN+rVV10, optB88-vdW and RPBE are single points on those structures. optB88-vdW is close kin to rev-vdW-DF2, so their agreement shows little. RPBE has no dispersion, so it binds large fragments too weakly, to the slab and to each other. A star marks what is adsorbed. Energies are electronic, with no zero-point energy unless they say so. PET-MAD ran with D3 dispersion. The slab is Ru56, with its lowest 28 atoms held, in a cell of 0.93 nm² by 25 Å, with a dipole correction. Its k-mesh is 2×2 shifted for structures and 3×3 for energies, which are extrapolated from a Gaussian smearing of 0.2 eV. Each energy had a search for lower electronic states. rev-vdW-DF2's also tested for a magnet, and the other methods have spin only where it found one. Each layer is the lowest that was found with every copy whole and touching the slab, and with no atom of the slab over about 1.8 Å from its site. It has to repeat with the cell, so an order that doesn't fit is missed. Copies may not come within bonding distance, of about 1.25 single bonds, except by metal, Si or B atoms, or as bare P. Nothing here tests a layer against breaking up, or against a compound of the film.", "known_errors": ["Against 9 binding energies of H, O and small molecules on Ru, Rh and Ir, derived from measurements, the mean absolute error was 0.33 eV (29% of the mean size) in rev-vdW-DF2, 0.49 (43%) in r²SCAN+rVV10, 0.33 (29%) in optB88-vdW and 0.29 (25%) in RPBE. In rev-vdW-DF2, all of them were too strong. RPBE's error is mostly that of NH₃ and two alkanes, which it binds too weakly or not at all. In rev-vdW-DF2, 7 differences between them of over 0.2 eV (0.61 on average) were 25% off, and 100% had the right sign. So rev-vdW-DF2 missed our pass mark (0.2 eV and 25%, with differences under 50% off and 85% right in sign). Trends between faces are barely tested. No measured case had a halogen, a precursor or a large ligand, or was on Mo or a compound.", "Against the 7 densest layers seen in vacuum on Ru and Rh, the mean absolute error was 0.10 of a layer (17% of the mean size) in rev-vdW-DF2, 0.14 (23%) in r²SCAN+rVV10, 0.10 (17%) in optB88-vdW and 0.08 (14%) in RPBE. Ours end where one more molecule binds by under 30 kT, partly at assumed temperatures, and Cl's and Br's were 56% and 31% too dense in rev-vdW-DF2, though slow sticking may limit the measured ones. Against 2 measured falls of binding with coverage on Ru, the mean absolute error was 0.18 eV (41% of the mean size) in rev-vdW-DF2, 0.15 (34%) in r²SCAN+rVV10, 0.18 (40%) in optB88-vdW and 0.07 (16%) in RPBE. So rev-vdW-DF2 met our pass mark (20% in the layers, and 0.2 eV and 50% in the falls). No measured case was of a large ligand, or on Mo or a compound.", "For 42 random fragments and faces, a search twice as long from another seed differed by 0.010 eV a copy on average over 216 counts (4% of their mean change with coverage), and 0.24 at worst, where no atom of the slab had moved by over 0.8 Å. Where one had, it was 0.037 eV a copy on average over 69 counts (11% of their mean change with coverage), and 0.23 at worst.", "In 54 random cases with no spin in the narrower cells, VASP's r²SCAN+rVV10 gave the changes in a copy's mean energy with coverage within 0.011 eV of this program's on average (2.4% of their mean size), and 0.05 eV at worst."], "search": "At each count the learned potential PET-MAD began 80 to 112 relaxations, of ordered and random arrangements and of changes to the lowest. Another learned potential also ranked the lowest, with short anneals. DFT relaxed up to 5 of each count, and a lower one may exist.", "reaction": "2 H2O(g) + CH4(g) → HCOO* + 3.5 H2(g)", "how_to_read": "A further copy's energy is the mean for those added since the row before. Structures have z from the clean slab's highest atom, and leave out H. Distances between copies leave out H. Only the last listed copy vibrates, with everything else still, and it needn't be a typical one.", "clean_face_in_rev-vdW-DF2": {"sides_Å": [[9.76, 0.0], [-4.88, 9.49]], "repeats_of_its_smallest_cell": 7, "work_function_eV": 5.2, "highest_atoms_Å": "Ru 1.23 8.14 -2.28; Ru 1.23 5.43 -2.28; Ru 6.10 6.79 -2.28; Ru 1.23 2.72 -2.28; Ru 6.10 4.07 -2.28; Ru 1.23 0.01 -2.28; Ru 6.10 1.36 -2.28; Ru 3.48 6.78 -1.94; Ru 3.48 4.07 -1.94; Ru -1.40 5.43 -1.94; Ru 3.48 1.36 -1.94; Ru -1.40 2.72 -1.94; Ru -1.40 8.14 -1.94; Ru 8.35 0.00 -1.94; Ru 0.13 6.78 -0.28; Ru 0.13 4.07 -0.28; Ru 5.01 5.43 -0.28; Ru 0.13 1.36 -0.29; Ru 5.01 2.72 -0.28; Ru 5.01 8.14 -0.29; Ru 5.01 0.01 -0.28; Ru 2.35 8.14 0.00; Ru 2.35 5.43 0.00; Ru -2.53 6.78 0.00; Ru 2.35 2.72 0.00; Ru 7.22 4.07 0.00; Ru 2.35 0.01 0.00; Ru 7.22 1.36 0.00"}, "layers": [{"copies": 1, "per_nm²": 1.1, "each_further_copy_eV": {"rev-vdW-DF2": 0.52, "r²SCAN+rVV10": 0.62, "optB88-vdW": 0.37, "RPBE": 1.34, "range": "0.97 eV, 136% of their mean size (0.25 eV without RPBE)", "signs": "agree"}, "in_rev-vdW-DF2": {"copies_by_their_bonds": {"O to 1 Ru (×2)": 1}, "bonds_to_the_slab_Å": {"O–Ru": "2.08"}, "mean_bader_charge_e": -0.58, "work_function_eV": 4.89, "largest_move_of_a_slab_atom_Å": 0.09, "the_last_copy's_wavenumbers_cm-1": "67 119 135 317 332 353 732 953 1300 1324 1478 2966", "structure_Å": "O 7.35 1.14 2.14; C 7.35 0.01 2.70; O 7.34 -1.12 2.13"}}, {"copies": 2, "per_nm²": 2.2, "each_further_copy_eV": {"rev-vdW-DF2": 0.53, "r²SCAN+rVV10": 0.62, "optB88-vdW": 0.37, "RPBE": 1.37, "range": "1.00 eV, 138% of their mean size (0.25 eV without RPBE)", "signs": "agree"}, "mean_of_all_copies_eV": {"rev-vdW-DF2": 0.52, "r²SCAN+rVV10": 0.62, "optB88-vdW": 0.37, "RPBE": 1.35}, "in_rev-vdW-DF2": {"copies_by_their_bonds": {"O to 1 Ru (×2)": 2}, "bonds_to_the_slab_Å": {"O–Ru": "2.08"}, "to_the_nearest_other_copy_Å": "3.17", "mean_bader_charge_e": -0.57, "work_function_eV": 4.62, "largest_move_of_a_slab_atom_Å": 0.09, "the_last_copy's_wavenumbers_cm-1": "65 118 138 318 331 353 732 953 1299 1322 1479 2957", "structure_Å": "O 7.36 3.85 2.13; C 7.38 2.72 2.70; O 7.38 1.58 2.14; O -2.40 7.02 2.12; C -2.38 8.14 2.70; O -2.37 9.28 2.13"}}, {"copies": 3, "per_nm²": 3.2, "each_further_copy_eV": {"rev-vdW-DF2": 0.59, "r²SCAN+rVV10": 0.58, "optB88-vdW": 0.44, "RPBE": 1.69, "range": "1.25 eV, 152% of their mean size (0.15 eV without RPBE)", "signs": "agree"}, "mean_of_all_copies_eV": {"rev-vdW-DF2": 0.54, "r²SCAN+rVV10": 0.61, "optB88-vdW": 0.39, "RPBE": 1.47}, "in_rev-vdW-DF2": {"copies_by_their_bonds": {"O to 1 Ru (×2)": 3}, "bonds_to_the_slab_Å": {"O–Ru": "2.07 to 2.12"}, "to_the_nearest_other_copy_Å": "2.96 to 3.20", "mean_bader_charge_e": -0.58, "work_function_eV": 4.37, "largest_move_of_a_slab_atom_Å": 0.12, "the_last_copy's_wavenumbers_cm-1": "92 138 143 311 316 342 733 941 1286 1321 1469 2954", "structure_Å": "O 7.41 3.83 2.12; C 7.41 2.69 2.68; O 7.40 1.56 2.12; O -2.47 7.02 2.11; C -2.45 8.15 2.69; O -2.41 9.29 2.13; O 4.58 5.22 1.81; C 4.48 4.09 2.36; O 4.56 2.95 1.81"}}, {"copies": 4, "per_nm²": 4.3, "each_further_copy_eV": {"rev-vdW-DF2": 0.48, "r²SCAN+rVV10": 0.52, "optB88-vdW": 0.31, "RPBE": 1.57, "range": "1.26 eV, 175% of their mean size (0.21 eV without RPBE)", "signs": "agree"}, "mean_of_all_copies_eV": {"rev-vdW-DF2": 0.53, "r²SCAN+rVV10": 0.59, "optB88-vdW": 0.37, "RPBE": 1.49}, "in_rev-vdW-DF2": {"copies_by_their_bonds": {"O to 1 Ru (×2)": 4}, "bonds_to_the_slab_Å": {"O–Ru": "2.07 to 2.12"}, "to_the_nearest_other_copy_Å": "2.77 to 2.96", "mean_bader_charge_e": -0.57, "work_function_eV": 4.19, "largest_move_of_a_slab_atom_Å": 0.12, "the_last_copy's_wavenumbers_cm-1": "101 133 167 320 337 356 730 952 1299 1325 1479 2953", "structure_Å": "O 9.47 3.85 1.81; C 9.38 2.71 2.37; O 9.47 1.58 1.81; O 2.56 2.96 2.11; C 2.60 4.10 2.67; O 2.61 5.23 2.11; O 4.87 8.03 1.87; C 3.80 8.17 2.54; O 2.63 8.30 2.09; O -2.27 9.25 2.09; C -2.24 8.12 2.65; O -2.21 6.99 2.09"}}, {"copies": 5, "per_nm²": 5.4, "each_further_copy_eV": {"rev-vdW-DF2": 0.73, "r²SCAN+rVV10": 0.75, "optB88-vdW": 0.56, "RPBE": 1.94, "range": "1.38 eV, 139% of their mean size (0.19 eV without RPBE)", "signs": "agree"}, "mean_of_all_copies_eV": {"rev-vdW-DF2": 0.57, "r²SCAN+rVV10": 0.62, "optB88-vdW": 0.41, "RPBE": 1.58}, "in_rev-vdW-DF2": {"copies_by_their_bonds": {"O to 1 Ru (×2)": 5}, "bonds_to_the_slab_Å": {"O–Ru": "2.07 to 2.13"}, "to_the_nearest_other_copy_Å": "2.91 to 3.04", "mean_bader_charge_e": -0.57, "work_function_eV": 4.0, "largest_move_of_a_slab_atom_Å": 0.11, "the_last_copy's_wavenumbers_cm-1": "92 147 160 303 315 337 739 939 1291 1323 1484 2943", "structure_Å": "O 4.94 7.83 1.86; C 3.86 7.89 2.52; O 2.70 8.09 2.07; O 9.83 1.40 1.86; C 8.76 1.58 2.52; O 7.58 1.65 2.07; O 4.94 0.12 1.85; C 3.88 -0.02 2.52; O 2.70 -0.16 2.06; O 2.60 5.18 2.11; C 2.65 4.04 2.66; O 2.64 2.92 2.09; O -0.29 6.59 1.81; C -0.36 5.46 2.37; O -0.27 4.32 1.82"}}, {"copies": 6, "per_nm²": 6.5, "each_further_copy_eV": {"rev-vdW-DF2": 0.67, "r²SCAN+rVV10": 0.65, "optB88-vdW": 0.5, "RPBE": 2.08, "range": "1.58 eV, 162% of their mean size (0.17 eV without RPBE)", "signs": "agree"}, "mean_of_all_copies_eV": {"rev-vdW-DF2": 0.59, "r²SCAN+rVV10": 0.63, "optB88-vdW": 0.43, "RPBE": 1.66}, "in_rev-vdW-DF2": {"copies_by_their_bonds": {"O to 1 Ru (×2)": 6}, "bonds_to_the_slab_Å": {"O–Ru": "2.07 to 2.13"}, "to_the_nearest_other_copy_Å": "2.67 to 2.79", "mean_bader_charge_e": -0.56, "work_function_eV": 3.83, "largest_move_of_a_slab_atom_Å": 0.1, "the_last_copy's_wavenumbers_cm-1": "155 174 203 327 341 351 745 955 1307 1321 1498 2942", "structure_Å": "O -2.25 4.39 2.06; C -1.07 4.31 2.52; O -0.01 4.15 1.86; O 4.87 7.71 1.85; C 3.79 7.81 2.51; O 2.64 8.07 2.06; O -0.24 6.98 1.81; C -0.18 8.12 2.38; O -0.02 9.24 1.82; O 5.12 2.72 1.86; C 6.02 2.14 2.52; O 7.02 1.52 2.05; O 2.68 5.20 2.07; C 2.57 4.07 2.63; O 2.44 2.95 2.06; O -4.73 10.71 1.87; C -3.79 10.19 2.52; O -2.78 9.59 2.05"}}, {"copies": 7, "per_nm²": 7.6, "each_further_copy_eV": {"rev-vdW-DF2": 1.01, "r²SCAN+rVV10": 0.99, "optB88-vdW": 0.87, "RPBE": 2.65, "range": "1.78 eV, 129% of their mean size (0.14 eV without RPBE)", "signs": "agree"}, "mean_of_all_copies_eV": {"rev-vdW-DF2": 0.65, "r²SCAN+rVV10": 0.68, "optB88-vdW": 0.49, "RPBE": 1.81}, "in_rev-vdW-DF2": {"copies_by_their_bonds": {"O to 1 Ru (×2)": 7}, "bonds_to_the_slab_Å": {"O–Ru": "2.06 to 2.12"}, "to_the_nearest_other_copy_Å": "2.55 to 2.62", "mean_bader_charge_e": -0.54, "work_function_eV": 3.71, "largest_move_of_a_slab_atom_Å": 0.09, "the_last_copy's_wavenumbers_cm-1": "166 198 232 322 351 355 761 952 1326 1337 1539 2932", "structure_Å": "O 7.01 6.71 2.04; C 6.05 6.04 2.51; O 5.15 5.43 1.86; O 7.01 1.38 2.03; C 6.00 1.98 2.50; O 5.10 2.58 1.85; O 2.48 5.28 2.04; C 2.50 4.16 2.61; O 2.50 3.02 2.05; O 0.17 1.37 1.86; C 1.12 0.83 2.51; O 2.11 0.21 2.04; O -0.02 6.94 1.80; C -0.11 8.07 2.37; O -0.08 9.20 1.81; O 4.73 8.14 1.88; C 3.64 8.13 2.52; O 2.48 8.12 2.02; O 7.55 4.04 2.04; C 8.73 4.09 2.50; O 9.79 4.13 1.82"}}, {"copies": 8, "per_nm²": 8.6, "each_further_copy_eV": {"rev-vdW-DF2": 3.38, "r²SCAN+rVV10": 3.66, "optB88-vdW": 3.2, "RPBE": 4.38, "range": "1.18 eV, 32% of their mean size (0.46 eV without RPBE)", "signs": "agree"}, "mean_of_all_copies_eV": {"rev-vdW-DF2": 0.99, "r²SCAN+rVV10": 1.05, "optB88-vdW": 0.83, "RPBE": 2.13}, "in_rev-vdW-DF2": {"copies_by_their_bonds": {"O to 1 Ru (×2)": 6, "O to 1 Ru": 2}, "bonds_to_the_slab_Å": {"O–Ru": "1.92 to 2.09"}, "to_the_nearest_other_copy_Å": "2.38 to 2.61", "mean_bader_charge_e": -0.51, "work_function_eV": 5.4, "largest_move_of_a_slab_atom_Å": 0.12, "the_last_copy_is_bonded": "O to 1 Ru (×2)", "the_last_copy's_wavenumbers_cm-1": "163 217 262 350 373 386 736 923 1298 1334 1467 3014", "structure_Å": "O 6.98 1.06 4.22; C 7.58 0.81 3.18; O 7.28 1.38 2.03; O 0.18 4.04 1.81; C 1.14 3.57 2.50; O 2.17 2.99 2.04; O -0.09 6.79 1.82; C -1.15 6.86 2.50; O -2.31 6.90 2.00; O 2.22 7.98 2.01; C 2.16 6.87 2.59; O 2.35 5.74 2.04; O 5.02 5.58 1.80; C 5.00 6.70 2.38; O 4.92 7.83 1.82; O -2.69 9.59 2.01; C -3.74 10.10 2.49; O -4.68 10.64 1.83; O -2.40 4.14 1.96; C -2.79 4.11 3.22; O -2.16 4.67 4.11; O 4.76 2.47 1.77; C 4.73 1.34 2.35; O 4.82 0.21 1.78"}}, {"copies": 10, "per_nm²": 10.8, "each_further_copy_eV": {"rev-vdW-DF2": 3.99, "r²SCAN+rVV10": 4.16, "optB88-vdW": 3.76, "RPBE": 5.28, "range": "1.52 eV, 35% of their mean size (0.40 eV without RPBE)", "signs": "agree"}, "mean_of_all_copies_eV": {"rev-vdW-DF2": 1.59, "r²SCAN+rVV10": 1.67, "optB88-vdW": 1.41, "RPBE": 2.76}, "in_rev-vdW-DF2": {"copies_by_their_bonds": {"O to 1 Ru (×2)": 4, "O to 2 Ru": 3, "O to 1 Ru": 3}, "bonds_to_the_slab_Å": {"O–Ru": "1.93 to 2.16"}, "to_the_nearest_other_copy_Å": "2.32 to 2.61", "mean_bader_charge_e": -0.48, "work_function_eV": 6.8, "largest_move_of_a_slab_atom_Å": 0.35, "the_last_copy_is_bonded": "O to 1 Ru", "the_last_copy's_wavenumbers_cm-1": "125 159 197 209 273 341 682 957 1064 1334 1632 2982", "structure_Å": "O 5.16 2.80 3.57; C 4.29 2.38 2.85; O 4.19 2.73 1.52; O -1.04 8.98 3.69; C -0.31 9.09 2.74; O -0.73 9.43 1.46; O 2.55 8.17 1.97; C 3.71 8.07 2.48; O 4.77 7.96 1.81; O -0.31 4.17 1.79; C -1.38 4.13 2.46; O -2.54 4.03 1.95; O 1.73 0.23 2.15; C 0.68 0.82 2.52; O -0.22 1.24 1.73; O 1.78 5.61 2.13; C 0.82 6.31 2.52; O 0.03 6.92 1.75; O 4.20 5.39 1.46; C 4.66 5.36 2.75; O 4.01 5.72 3.70; O 1.72 2.87 2.20; C 1.77 3.40 3.42; O 0.90 3.16 4.24; O -2.56 6.78 1.97; C -2.61 6.94 3.30; O -1.96 6.26 4.07; O 7.16 0.50 4.04; C 7.37 1.33 3.18; O 6.82 1.29 1.97"}}], "denser_layers": "With 11 copies PET-MAD's relaxations left no such layer: two copies came within bonding distance (30 starts); a copy rose out of contact with the slab (2 starts). DFT didn't try that count. So the last row is where the search ended, and a real layer may saturate before or after it.", "whether_the_methods_agree_on_further_copies": {"margin_eV": 0.05, "on_each_member's_sign": {"agree": 9, "disagree": 0}, "on_each_pair's_order": {"agree": 28, "disagree": 3, "too_close_to_tell": 5}}, "run_times": ["a search for a fragment's layers with the learned potential PET-MAD (112 atoms): 3,747 s on 16 vCPUs (AMD EPYC).", "anneals by molecular dynamics, and relaxations with a learned potential, and not DFT, 9 runs (60 to 96 atoms): 89 to 172 s each on one shared H100.", "relaxations with a learned potential, and not DFT, 9 runs (60 to 96 atoms): 1 to 2 s each on one shared H100.", "rev-vdW-DF2 relaxation of a slab in our DFT code, 39 runs (56 to 96 atoms): 27 to 373 s each on 16 vCPUs (AMD EPYC, Intel Xeon).", "rev-vdW-DF2 single point on a slab in our DFT code, with a search for lower electronic states, 11 runs (56 to 96 atoms): 19 to 1,040 s each on 16 vCPUs (AMD EPYC, Intel Xeon).", "r²SCAN+rVV10 single point on a slab in our DFT code, with a search for lower electronic states, 10 runs (56 to 96 atoms): 107 to 394 s each on 16 vCPUs (AMD EPYC, Intel Xeon).", "optB88-vdW single point on a slab in our DFT code, with a search for lower electronic states, 10 runs (56 to 96 atoms): 38 to 193 s each on 16 vCPUs (AMD EPYC, Intel Xeon).", "RPBE single point on a slab in our DFT code, with a search for lower electronic states, 10 runs (56 to 96 atoms): 29 to 96 s each on 16 vCPUs (AMD EPYC, Intel Xeon).", "rev-vdW-DF2 force constants of an adsorbate by finite differences in our DFT code, 9 runs (60 to 96 atoms): 288 to 766 s each on 16 vCPUs (AMD EPYC, Intel Xeon)."]}